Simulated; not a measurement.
{"material": "amorphous Si₃₈H₂₉C₂₁N₁₂ at 2.510 g/cm³", "nominal_atomic_percent": {"C": 21.0, "H": 29.0, "N": 12.0, "Si": 38.0}, "how_its_cells_were_made": "Learned potentials (NEPs) cooled 6 melts of about 125 atoms (starting temperature 3600 to 4000 K) at 8.2 to 35 K/ps, at the stated density. Of several coolings of each, the amorphous one of lowest energy was annealed by the learned potential PET-MAD. The amorphous ones were 6 from the NEP fitted to PBEsol. VASP, in r²SCAN+rVV10 without spin, then relaxed each glass's atoms at 0 K. Springs hindered gas molecules from forming while it was hot. The density is an input. So fast a quench leaves far more dangling bonds than a real film has, and the composition may really crystallise or unmix.", "cell": "Number 6 of 6. One cell's values scatter about the glass's.", "atoms_in_the_cell": {"C": 26, "H": 35, "N": 15, "Si": 47}, "structure": {"method": "A learned potential's quench, last relaxed in r²SCAN+rVV10 by our DFT code.", "cubic_cell_side_angstrom": 10.75, "positions_angstrom": {"C": [[3.18, 3.08, 2.68], [0.71, 4.74, 2.66], [6.16, 7.06, 9.98], [6.13, 9.95, 0.67], [6.07, 4.13, 3.46], [1.01, 5.97, 7.93], [8.6, 5.56, 3.7], [6.32, 6.96, 2.25], [6.88, 2.26, 0.1], [9.81, 3.05, 10.32], [4.96, 4.93, 6.46], [10.58, 6.25, 0.04], [0.59, 9.32, 0.83], [4.8, 4.82, 0.84], [3.2, 3.55, 8.06], [3.06, 10.71, 1.73], [3.02, 7.41, 5.8], [3.8, 8.0, 0.68], [0.67, 1.79, 1.66], [4.25, 2.35, 5.3], [1.61, 1.15, 9.68], [4.78, 8.87, 3.48], [1.92, 4.42, 5.41], [8.82, 2.83, 2.45], [8.52, 8.24, 0.56], [1.97, 4.03, 10.69]], "H": [[5.65, 7.69, 6.36], [8.01, 8.32, 4.07], [10.37, 10.54, 3.05], [6.99, 6.42, 7.35], [7.33, 0.41, 8.78], [2.23, 6.38, 1.27], [9.28, 10.21, 9.5], [7.99, 2.63, 5.12], [5.67, 8.87, 4.12], [1.89, 7.35, 9.9], [3.6, 0.29, 4.33], [8.72, 0.53, 4.23], [4.15, 9.86, 6.15], [6.52, 6.67, 4.92], [8.68, 7.73, 6.0], [4.17, 10.6, 9.76], [5.38, 9.41, 8.63], [9.41, 5.88, 6.45], [4.27, 6.99, 8.12], [9.86, 1.12, 8.25], [0.14, 8.62, 6.43], [1.74, 1.02, 3.93], [8.09, 2.63, 8.39], [10.72, 9.32, 4.49], [7.84, 9.76, 2.81], [7.6, 4.71, 5.95], [3.48, 1.58, 5.3], [3.52, 0.84, 7.82], [2.95, 9.02, 8.03], [3.9, 8.66, 10.55], [8.53, 5.06, 4.67], [6.54, 0.74, 5.83], [0.08, 0.09, 5.32], [0.37, 10.4, 7.68], [8.83, 9.89, 6.97]], "N": [[10.27, 3.55, 7.26], [7.79, 5.01, 0.77], [8.98, 0.38, 0.94], [4.19, 1.94, 0.23], [5.46, 1.17, 2.73], [8.71, 5.27, 8.87], [10.51, 2.64, 4.49], [3.62, 5.92, 3.38], [5.73, 2.25, 7.87], [6.16, 4.52, 9.15], [2.1, 8.37, 3.17], [0.44, 6.72, 4.85], [9.61, 7.88, 8.51], [1.46, 1.73, 6.67], [10.31, 7.47, 2.67]], "Si": [[4.82, 2.65, 3.49], [8.63, 8.88, 9.52], [10.66, 3.07, 2.78], [3.15, 0.48, 10.62], [2.31, 9.02, 1.53], [5.11, 5.5, 2.55], [10.37, 5.98, 3.5], [4.31, 6.36, 10.47], [2.38, 4.58, 3.55], [6.32, 4.2, 5.4], [0.63, 3.05, 5.93], [3.46, 3.82, 6.18], [0.56, 8.16, 3.86], [0.86, 2.5, 10.7], [5.59, 1.1, 0.95], [9.5, 8.55, 6.93], [1.05, 0.05, 6.42], [7.41, 7.01, 3.78], [5.28, 8.49, 1.73], [6.86, 1.79, 9.03], [1.34, 9.77, 9.82], [8.91, 2.0, 4.16], [6.32, 8.96, 9.69], [10.0, 5.26, 7.64], [7.88, 9.83, 1.34], [3.53, 3.44, 0.85], [6.32, 4.09, 0.06], [1.2, 5.39, 0.95], [7.08, 5.93, 8.73], [4.29, 10.62, 3.12], [10.57, 0.08, 1.61], [2.88, 9.18, 6.55], [3.42, 7.6, 3.97], [5.85, 2.02, 6.14], [1.57, 6.19, 6.06], [4.55, 6.75, 6.68], [10.22, 7.82, 1.03], [7.27, 6.84, 0.72], [0.53, 7.33, 9.19], [7.8, 4.32, 2.63], [2.43, 4.98, 9.06], [5.03, 3.85, 8.07], [8.64, 2.06, 0.76], [2.45, 1.82, 8.15], [9.33, 4.91, 10.44], [9.69, 2.55, 8.53], [2.2, 1.42, 2.58]]}}, "density": {"method": "It's an input.", "g_per_cm3": 2.51}, "pressure": {"method": "The static pressure at that density, in r²SCAN+rVV10 by our DFT code.", "known_error": "It was within 1.5 GPa of VASP's in 19 films. It depends on the quench, and isn't a prediction of a deposited film's stress.", "gpa": 0.0}, "thermal_conductivity": {"method": "Calculated by the harmonic theory of Allen and Feldman, in r²SCAN+rVV10 without spin, by our plane-wave PAW DFT code. That relaxed the cell's atoms again at its volume, to 0.003 eV/Å, and found its force constants by perturbation theory, at 500 eV and the k-point (¼, ¼, ¼). They were interpolated to 4×4×4 wavevectors, with the long-ranged forces of the Born charges. A mode's diffusivity sums its couplings to the others by the heat flux, and we gave that sum's delta function a Gaussian's standard deviation of 1.8 meV, which is four spacings of the lower half of the modes. The modes have Bose–Einstein statistics, and the structure is frozen at every temperature. Anharmonicity, the long free paths of sound waves, any electrons' heat and a film's interfaces are left out.", "known_error": "It failed its check, and can read far too low. For 17 films of silicon nitride, silicon and carbon at room temperature, it gave a median 0.7 of the measured value, and 0.4 to 1.0 for eight in ten. It told them apart no better than one constant does. Hydrogenated silicon came out at a third of the measured value, and a bulk diamond-like carbon at under a tenth. Three carbon films read 0.8 to 1.5 at room temperature, and 0.4 to 0.9 at 100 K.", "cautions": ["Some of these results are doubtful; see the notes after them."], "at_300_k_w_per_m_k": 0.974, "along_x_y_and_z_at_300_k_w_per_m_k": [1.03, 0.977, 0.914], "by_temperature_w_per_m_k": {"100 K": 0.387, "150 K": 0.601, "200 K": 0.762, "250 K": 0.883, "300 K": 0.974, "400 K": 1.1, "500 K": 1.17, "600 K": 1.22}, "notes_on_the_results": {"cautions": ["In this cell, halving or doubling the Gaussian changes the value at 100 K by 17%."]}}, "dielectric_response": {"method": "Perturbation theory in r²SCAN+rVV10 by our DFT code, on a shifted 2×2×2 mesh, with the ions' part from the harmonic modes at Γ. One soft mode can dominate that part in a cell.", "known_error": "These weren't checked against measurements, and defect levels in a quenched cell's gap can inflate them. In 16 cells the electronic constant was a median 7% above that of a method in VASP, and the static one 11%.", "electronic_dielectric_constant": 5.81, "static_dielectric_constant": 9.62, "mean_born_charges_e": {"C": -2.45, "H": -0.43, "N": -2.8, "Si": 2.57}}, "run_times": ["r²SCAN+rVV10 relaxation, perturbation theory with a field and Allen–Feldman sums in our DFT code (123 atoms): 738 s on 16 vCPUs (AMD EPYC)."]}